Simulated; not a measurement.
{"film": "MoSi2", "face": "tetragonal MoSi₂(112)", "precursor": "Mo(PF3)6", "co_reactants": ["SiH3N(CH3)2"], "about": "A calculated cycle of thermal atomic layer deposition (ALD), in growth on one face of the film itself, so it says nothing of nucleation on another material. Its values are calculated, and use a measurement only where they say so. The precursor and the process may never have been tried, and volatility wasn't calculated. * marks an adsorbed species, (g) a gas and (s) a solid. Formulas show which atoms are joined, and no multiple bonds.", "caveat": "In rev-vdW-DF2's tests of this slab with Cl, CO and an adatom, a finer k-mesh than the energies' moved an energy of adsorption by up to 0.02 eV (1.8%), a wider cell (where the site was the same) by 0.03 eV (2.3%), and more held layers by 0.09 eV (7.4%), where the percentages are of those energies' mean size. Its outer atoms shift off their symmetric places, in patterns that lie within 0.02 eV a cell of one another. The film is taken to be this form of the crystal, though it may grow in another, or be amorphous.", "series": ["Thermal ALD on tetragonal MoSi₂(112) with SiH3N(CH3)2, in which the metal's precursor changes", "Thermal ALD on tetragonal MoSi₂(112) from Mo(PF3)6, in which the co-reactant changes", "Thermal ALD from Mo(PF3)6 and SiH3N(CH3)2, in which the film or its face changes"], "conditions": "Mo(PF3)6 at 10 Pa for 2 s, then SiH3N(CH3)2 at 100 Pa for 10 s, each followed by 5 s in vacuum.", "method": {"slab": "The slab was cut from the crystal at rev-vdW-DF2's lattice (a = 3.215, c = 7.867 Å), and is 8.3 Å thick, with its lowest 57% of atoms held and Si outermost. In rev-vdW-DF2 it had the lowest surface energy of 19 endings of 9 low-index faces that aren't polar, each in its smallest cell, at chemical potentials midway between those of the film's equilibria with its two neighbouring solids.", "dft": "Plane-wave PAW DFT in our DFT code. Each adsorbed fragment and each step was calculated alone on a slab about 11 to 14 Å wide. Learned potentials proposed poses and paths, and rev-vdW-DF2 gave the structures and the adsorbates' harmonic vibrations. r²SCAN+rVV10, optB88-vdW and RPBE are single points on those. optB88-vdW is close kin to rev-vdW-DF2, so their agreement shows little. RPBE has no dispersion, and can leave a molecule unbound on those structures, which acts as a false barrier to its landing, so its kinetics means little for bulky precursors.", "network": "The steps were listed by rule: the loss of each ligand, the scissions of small fragments, chosen transfers of H and of ligands, and the ways to volatile products. A step outside that list may be faster. A metal complex or silane that any of our cycles doses is taken only in the pose in which it lands, even where a step makes it on the face. Some have a form that is lower by 0.2 to about 2 eV, so such a step can be far too slow. A larger ligand breaks down only by the one or two routes that a rough search with the learned potential PET-MAD found easiest, and takes H in one order. That choice matters: for one Ru precursor, adding other cycles' carbon fragments cut the growth 7 to 600 times, and the precursor's own deposition thousands of times.", "rates": "Harmonic transition-state theory, on the adsorbates' own modes less a saddle's lowest, with those under 50 cm⁻¹ raised to that, and ideal gases with their full entropy. There's no tunnelling, and equivalent paths count once. Diffusion and a molecule's landing in its adsorbed state are assumed to have no barrier. An atom joins or leaves a solid, with no barrier, as a bare adatom. On a flat face a lone one usually lies well above the solid, so the last ligand may leave more easily at a real step or island. A metal atom can also do so with one of the face's O, as at a kink, and in a further run with one halogen. Either can give etching, which may or may not be real. Where DFT's layers of a compound film's own elements, or of Al or Zn, gather into islands, atoms also pass straight between those and the solids, which can speed etching as well as growth, though a step's values are a lone adatom's. Other atoms first have to leave theirs.", "simulation": "Our own mean-field rate equations, with 15 sites a nm² and nothing fitted to measurements, ran from the clean face for up to 100 cycles. Residues can go on building up for thousands, so even a growth that isn't marked as still changing may later fall, or stop. By-products never return, one with a metal, Si or B but no C or H leaves no faster than its vapour pressure in that functional allows (where it isn't also a reactant, and the calculated solids and 100 Pa of O2 can make it up; RPBE's is often many powers of ten above the others', and can give false etching), and the face keeps its structure. In a cycle, residues stay on top and block the face, and a solid that their chemical potentials favour is only noted. The precursor was also run by itself, on the steps that all its cycles on this face share, and once more with its metal's carbides, nitrides, oxides and phosphides free to grow and one atomic layer of the film within reach. Any carbon of its own can also become graphite, with no barrier, in a third such run, and in no other. In those three its own O, and its N except on a nitride, are crowded as its other fragments are. No other solid has a surface of its own, so the model can miss the growth of an oxide that ends a real window. The cycles ended sooner only where they repeated exactly, or were very slow to integrate. Any others are marked as still changing if their deposit varied by over 5% plus 0.005 atoms a nm² in the last 30, unless they swing. A swing's mean can depend on the time steps. The metal and each calculated compound of the film's two elements can grow, with no barrier to nucleation or to mixing, though a bare metal atom reaches a compound only through its pure solid, and one atomic layer of the earlier film can react in each cycle, or in the whole of a reactant's run by itself. Many windows rest on that depth. Si or B that nothing takes up stays adsorbed, so its dose limits itself by assumption. Bare foreign adatoms that are under 1e-20 a site name no solid, unless the face also holds islands of them, or bare carbon chains.", "crowding": "A fragment's binding weakens as in DFT's layers of it, or of one with the same two or more atoms other than H, and steeply beyond the densest, which a small cell can make too sharp for a large ligand. Any other, and NH3, is raised by the layer's spreading pressure times its van der Waals footprint, and if it's volatile by at most its binding. Any attraction in DFT's layers is left out, unless single atoms gather into islands. A gas with a calculated vapour pressure counts as volatile above 1e-4 Pa, a sharp switch that can itself start or stop the growth. Only this cycle's own layers lend their curves, so another cycle on this face may crowd the same fragment differently. A molecule that may lie on top of the layer takes almost no room, so one that evaporates slowly can pile up past a layer. A metal complex's saddle is raised as its reactants are, and any other by the mean of its two sides. There are no hydrogen bonds between unlike species, so NH3 and H2O are hindered too much. In 5678 of our rev-vdW-DF2 calculations of a fragment or a saddle in a layer of another, made after this rule was chosen, the mean rise was 0.52 eV, and 0.80 eV by this rule, whose mean error was 0.50 eV (77% of the rises' mean size). 40% of those layers were of O, CO, Cl or F, and 75% on pure metals. A full layer can jam, since a step's products need their whole size in it, which can give a false lack of growth. Growth can be very sensitive to those sizes: making one residue 7% smaller cut one cycle's a hundredfold, and giving fragments that differ only in H their own sizes, in place of one, moved some onsets by over 200 K, in several functionals alike. The model also assumes that H crowds only H, that bare metal atoms crowd only each other, that a co-reactant's own O, N, halogen, Si, B, Al or Zn species crowd only each other (but for O beside a halide or oxide precursor), and that all the rest crowd each other. In DFT's layers those groups do crowd each other. The assumption stands in for a real layer's defects and for reactions on top of it, so the groups' amounts can add up to more than a real face holds. One further run has a single group. Where a layer was calculated in two cells, and its lone fragment binds more strongly in the wider one than in the narrower, that gain is left out, as is any smaller repulsion."}, "checks_against_measurements": ["This model missed our pass mark against published processes (70% of each outcome right, and temperatures within 50 K, better than guessing their median and 75% in order). So did an earlier version, whose cases guided its changes. It ran at its own doses, on flat faces, and is fitted to no case, but wasn't built blind to any. Growth counted, self-limited or not, at any temperature that the paper tried, unless one foreign solid stayed favoured. The figures are rev-vdW-DF2's. Its new cases are too few for a pass. Of 6 processes that grew the metal, it grew it in 3, but all of those are just old cases with one more dose. In 6 that grew an oxide or a nitride, it grew no metal, but nothing else either. For 7 precursors, its temperatures of decomposition were a mean 219 K from the published ones (42% of the absolute temperature; +162 K with its sign), or 120 K (23%; +40 K) if their carbon can become graphite, against 85 K for guessing their median. Many of the published ones are only upper bounds, and one is disputed. On the old cases, which are no test of the changes, it grew the metal in 19 of the 24 that did (RPBE in 4, and rev-vdW-DF2 in 2 if every adsorbate crowds every other), and wrongly in 3 of the 11 that didn't. It was off by 78 K (16%; +58 K) in 18 lowest reported temperatures of growth, against 47 K for guessing, and by 267 K (50%; +255 K) in 8 of decomposition, or 126 K (24%; +37 K) with graphite, against 86 K. Temperatures outside 50 to 650 °C count as those ends, and without graphite 9 of the 15 precursors didn't decompose below 650 °C. Most of the processes that grew the metal burn the ligands of Ru, Rh or Ir, and none confirms the model's growth from a chloride, or of a silicide or an aluminide.", "Against the tabulated enthalpies of 26 whole reactions of 12 precursors (halides, carbonyls and RuO₄), for each molecule of precursor, the mean absolute error was 1.57 eV (47% of the mean size) in rev-vdW-DF2, 1.59 (47%) in r²SCAN+rVV10, 1.94 (57%) in optB88-vdW and 1.76 (52%) in RPBE. Every one was too far uphill in every method, so the methods' spread doesn't show this error. VASP repeated three of them in all but RPBE, and was a further 0.05 to 0.36 eV uphill (2% to 13% of the error). In rev-vdW-DF2, 93 differences between them of over 0.3 eV (5.1 on average) were 15% off, and 95% had the right sign. So rev-vdW-DF2 missed our pass mark (0.5 eV and 15%). For 3 that burn two precursors' ligands, the mean absolute error was 5.53 eV (8.9% of the mean size) in rev-vdW-DF2, 4.46 (7.1%) in r²SCAN+rVV10, 5.67 (9.1%) in optB88-vdW and 4.88 (7.8%) in RPBE. So rev-vdW-DF2 missed our pass mark (the same).", "Against 15 barriers of small molecules on Ru, Rh, Ir and NiAl, derived from measurements (three are those of functionals that match molecular beams, one of them RPBE), the mean absolute error was 0.41 eV (46% of the mean size) in rev-vdW-DF2, 0.50 (55%) in r²SCAN+rVV10, 0.35 (39%) in optB88-vdW and 0.16 (18%) in RPBE. On average rev-vdW-DF2 put the 7 from the gas 0.56 eV (77%) too low, the 5 splittings on the surface 0.29 eV (31%) too low and the 3 recombinations 0.28 eV (22%) too high. In rev-vdW-DF2, 29 differences between them of over 0.2 eV (0.87 on average) were 58% off, and 86% had the right sign. So rev-vdW-DF2 missed our pass mark (0.2 eV and 25%, with differences under 50% off and 85% right in sign). RPBE met it. Trends between faces are barely tested. No measured case had a halogen, a precursor or a large ligand, or was on Mo or a silicide.", "Against 9 binding energies of H, O and small molecules on Ru, Rh and Ir, derived from measurements, the mean absolute error was 0.33 eV (29% of the mean size) in rev-vdW-DF2, 0.49 (43%) in r²SCAN+rVV10, 0.33 (29%) in optB88-vdW and 0.29 (25%) in RPBE. In rev-vdW-DF2, all of them were too strong. RPBE's error is mostly that of NH₃ and two alkanes, which it binds too weakly or not at all. In rev-vdW-DF2, 7 differences between them of over 0.2 eV (0.61 on average) were 25% off, and 100% had the right sign. So rev-vdW-DF2 missed our pass mark (0.2 eV and 25%, with differences under 50% off and 85% right in sign). Trends between faces are barely tested. No measured case had a halogen, a precursor or a large ligand, or was on Mo or a compound."], "this_network": {"fragments": 80, "steps": {"with a saddle": 114, "with no saddle on their lowest proposed path": 2, "with an estimated top": 1, "dropped, since a fragment of theirs falls apart by itself": 1}, "layers": 19}, "how_steps_are_given": "Each functional's list is the reaction energy and the barrier (electronic, in eV), and log10 of the rate constant per second at 200, 300 and 400 °C. All are for the bare face, and count from reactants that lie apart, so crowding changes them. A rate is the constant times each reactant's coverage, and a landing's is for one site at its dose's pressure. The bonds and the prefactor are rev-vdW-DF2's, and the prefactor goes with the electronic barrier at 300 °C. The lists of fastest steps rank only scissions, chosen transfers and desorption, and not additions or most other reverse steps, which may be faster.", "cycle": {"simulation": "rev-vdW-DF2's at 400 °C", "outcome": "no growth of MoSi2, with solid SiC favoured", "route": "A closed route for one unit of film, which doesn't run at any useful rate. It's pieced together from the commonest steps in any of that simulation's cycles, with a preference for taking up a co-reactant and for ordinary by-products.", "net": {"reaction": "Mo(PF3)6(g) + 2 SiH3N(CH3)2(g) → MoSi2(s) + 2 HN(CH3)2(g) + 6 PF3(g) + 2 H2(g)", "electronic energy, and free energy at 200, 300 and 400 °C with each gas at 1 bar, in eV": {"rev-vdW-DF2": [1.78, -3.57, -4.61, -5.63], "r²SCAN+rVV10": [3.05, -2.31, -3.35, -4.37], "optB88-vdW": [2.38, -2.97, -4.01, -5.03], "RPBE": [0.57, -4.79, -5.82, -6.84]}, "agreement": "The functionals agree on the sign at 300 °C, where they differ by up to 2.47 eV, or 56% of its mean size.", "by_other_methods": {"about": "Enthalpy at 298 K, partly from measurement. The gases and the solid's free atoms are in each method, in Gaussians, with rev-vdW-DF2's vibrations. The atoms condense by their elements' measured enthalpies of sublimation (CRC Handbook, 2000), and a compound forms from its elements in rev-vdW-DF2. It has no spin–orbit coupling, whose lowering of a heavy atom would put deposition further downhill. No rate or simulation uses it. Against the tabulated enthalpies of 12 reductions of gaseous halides and oxides by H₂, the mean absolute error was 0.46 eV (20% of the mean size) in ωB97M-V, 0.55 (23%) in ωB97M(2) and 0.35 (15%) in CCSD(T). So ωB97M-V missed our pass mark (0.5 eV and 15%). On the 26 reactions by which the slabs' methods were checked, the mean absolute error was 0.72 eV (21% of the mean size) in ωB97M-V, 0.85 (25%) in ωB97M(2) and 0.32 (9.4%) in CCSD(T). On the 3 that burn ligands, the mean absolute error was 1.68 eV (2.7% of the mean size) in ωB97M-V, 1.68 (2.7%) in ωB97M(2) and 0.32 (2.1%) in CCSD(T) (on the 1 that gave a value). No scored case had Rh or Ir.", "enthalpy_at_25_°C_eV": {"ωB97M-V": 1.19, "ωB97M(2)": 1.9}}}, "doses": [{"dose": "Mo(PF3)6", "sum": "Mo(PF3)6(g) + 2 Si* → MoSi2(s) + 6 PF3(g)", "steps": [{"step": "Mo(PF3)6(g) → Mo(PF3)6*", "rev-vdW-DF2": [-0.51, 0.0, 3.5, 2.9, 2.4], "r²SCAN+rVV10": [-0.64, 0.0, 3.5, 3.5, 3.4], "optB88-vdW": [-0.73, 0.0, 3.5, 3.5, 3.4], "RPBE": [0.34, 0.34, -5.5, -4.6, -3.9]}, {"step": "Mo(PF3)6* → Mo(PF3)5* + PF3*", "rev-vdW-DF2": [-0.23, 1.35, -1.1, 1.4, 3.1], "r²SCAN+rVV10": [-0.14, 1.48, -2.5, 0.2, 2.1], "optB88-vdW": [-0.24, 1.25, 0.0, 2.2, 3.9], "RPBE": [0.88, 1.63, -4.1, -1.1, 1.0], "bonds_at_the_saddle": "Mo–P 3.65 Å", "log10_prefactor": 13.2}, {"step": "Mo(PF3)5* → Mo(PF3)4* + PF3*", "rev-vdW-DF2": [-0.02, 1.31, 0.4, 2.8, 4.5], "r²SCAN+rVV10": [-0.2, 1.44, -1.0, 1.7, 3.5], "optB88-vdW": [0.2, 1.29, 0.6, 3.0, 4.7], "RPBE": [0.41, 1.07, 3.0, 4.9, 6.3], "bonds_at_the_saddle": "Mo–P 3.96 Å", "log10_prefactor": 14.3}, {"step": "Mo(PF3)4* → Mo(PF3)3* + PF3*", "rev-vdW-DF2": [-0.57, 0.35, 9.9, 10.5, 11.0], "r²SCAN+rVV10": [-0.57, 0.46, 8.8, 9.6, 10.2], "optB88-vdW": [-0.41, 0.31, 10.3, 10.9, 11.2], "RPBE": [-0.42, 0.23, 11.2, 11.6, 11.9], "bonds_at_the_saddle": "Mo–P 3.11 Å", "log10_prefactor": 13.6}, {"step": "Mo(PF3)3* → Mo(PF3)2* + PF3*", "rev-vdW-DF2": [0.2, 0.89, 4.8, 6.4, 7.5], "r²SCAN+rVV10": [0.29, 1.1, 2.5, 4.5, 6.0], "optB88-vdW": [0.21, 0.82, 5.5, 7.0, 8.1], "RPBE": [0.09, 0.76, 6.1, 7.5, 8.5], "bonds_at_the_saddle": "Mo–P 3.10 Å", "log10_prefactor": 14.2}, {"step": "Mo(PF3)2* → Mo(PF3)* + PF3*", "rev-vdW-DF2": [1.3, 1.4, -0.6, 1.8, 3.6], "r²SCAN+rVV10": [1.39, 1.6, -2.6, 0.3, 2.4], "optB88-vdW": [1.31, 1.37, -0.8, 1.7, 3.5], "RPBE": [1.33, 1.33, -0.9, 1.6, 3.4], "bonds_at_the_saddle": "Mo–P 3.56 Å", "log10_prefactor": 14.2}, {"step": "Mo(PF3)* → Mo* + PF3*", "rev-vdW-DF2": [1.21, 1.36, -0.5, 1.9, 3.6], "r²SCAN+rVV10": [1.28, 1.59, -3.1, -0.1, 2.0], "optB88-vdW": [1.22, 1.29, -0.5, 1.9, 3.5], "RPBE": [1.43, 1.43, -2.8, 0.0, 1.9], "bonds_at_the_saddle": "Mo–P 3.99 Å", "log10_prefactor": 13.8}, {"step": "PF3* → PF3(g)", "times": "6", "rev-vdW-DF2": [0.4, 0.4, 13.0, 13.1, 13.1], "r²SCAN+rVV10": [0.6, 0.6, 11.4, 12.3, 12.9], "optB88-vdW": [0.38, 0.38, 13.0, 13.1, 13.1], "RPBE": [-0.29, 0.0, 13.0, 13.1, 13.1], "log10_prefactor": 16.6}, {"step": "Mo* → Mo(s)", "reaction_energy_eV": {"rev-vdW-DF2": -0.7, "r²SCAN+rVV10": -0.64, "optB88-vdW": -0.71, "RPBE": -0.48}}, {"step": "5/3 Mo(s) + Si* → 1/3 Mo5Si3(s)", "times": "3/5", "reaction_energy_eV": {"rev-vdW-DF2": -1.03, "r²SCAN+rVV10": -1.2, "optB88-vdW": -0.97, "RPBE": -1.04}}, {"step": "1/7 Mo5Si3(s) + Si* → 5/7 MoSi2(s)", "times": "7/5", "reaction_energy_eV": {"rev-vdW-DF2": -0.59, "r²SCAN+rVV10": -0.69, "optB88-vdW": -0.53, "RPBE": -0.58}}]}, {"dose": "SiH3N(CH3)2", "sum": "2 SiH3N(CH3)2(g) → 2 HN(CH3)2(g) + 2 H2(g) + 2 Si*", "steps": [{"step": "SiH3N(CH3)2(g) → SiH3N(CH3)2*", "times": "2", "rev-vdW-DF2": [-1.28, 0.0, 5.0, 4.9, 4.9], "r²SCAN+rVV10": [-1.38, 0.0, 5.0, 4.9, 4.9], "optB88-vdW": [-1.3, 0.0, 5.0, 4.9, 4.9], "RPBE": [-0.22, 0.0, 1.4, 1.3, 1.2]}, {"step": "SiH3N(CH3)2* → N(CH3)2* + SiH3*", "times": "2", "rev-vdW-DF2": [-0.49, 0.44, 8.1, 8.9, 9.4], "r²SCAN+rVV10": [-0.54, 0.5, 7.5, 8.3, 8.9], "optB88-vdW": [-0.54, 0.47, 7.8, 8.6, 9.1], "RPBE": [-0.9, 0.41, 8.4, 9.1, 9.6], "bonds_at_the_saddle": "N–Si 2.39 Å", "log10_prefactor": 12.8}, {"step": "SiH3* → SiH2* + H*", "times": "2", "rev-vdW-DF2": [-0.35, 0.28, 8.9, 9.3, 9.6], "r²SCAN+rVV10": [-0.47, 0.24, 9.2, 9.6, 9.9], "optB88-vdW": [-0.28, 0.4, 7.5, 8.2, 8.7], "RPBE": [-0.2, 0.49, 6.6, 7.4, 8.0], "bonds_at_the_saddle": "Si–H 1.99 Å", "log10_prefactor": 11.7}, {"step": "SiH2* → SiH* + H*", "times": "2", "rev-vdW-DF2": [-0.22, 0.57, 6.9, 7.9, 8.6], "r²SCAN+rVV10": [-0.29, 0.65, 6.1, 7.3, 8.1], "optB88-vdW": [-0.13, 0.63, 6.4, 7.4, 8.2], "RPBE": [-0.25, 0.64, 6.2, 7.3, 8.1], "bonds_at_the_saddle": "Si–H 2.00 Å", "log10_prefactor": 13.0}, {"step": "SiH* → Si* + H*", "times": "2", "rev-vdW-DF2": [-0.4, 0.44, 8.8, 9.6, 10.1], "r²SCAN+rVV10": [-0.34, 0.53, 7.9, 8.8, 9.5], "optB88-vdW": [-0.42, 0.46, 8.6, 9.4, 10.0], "RPBE": [-0.44, 0.44, 8.8, 9.6, 10.1], "bonds_at_the_saddle": "Si–H 1.57 Å", "log10_prefactor": 13.4}, {"step": "N(CH3)2* + H* → HN(CH3)2*", "times": "2", "rev-vdW-DF2": [0.37, 1.35, -1.5, 1.0, 2.7], "r²SCAN+rVV10": [0.38, 1.47, -2.7, -0.1, 1.8], "optB88-vdW": [0.45, 1.44, -2.4, 0.2, 2.0], "RPBE": [0.46, 1.5, -3.0, -0.3, 1.6], "bonds_at_the_saddle": "N–H 1.53 Å", "log10_prefactor": 12.9}, {"step": "HN(CH3)2* → HN(CH3)2(g)", "times": "2", "rev-vdW-DF2": [1.41, 1.41, 3.0, 5.3, 7.0], "r²SCAN+rVV10": [1.57, 1.57, 1.3, 4.0, 5.8], "optB88-vdW": [1.43, 1.43, 2.8, 5.2, 6.9], "RPBE": [0.68, 0.68, 10.8, 11.8, 12.5], "log10_prefactor": 17.8}, {"step": "2 H* → H2*", "times": "2", "rev-vdW-DF2": [0.98, 1.68, -3.9, -0.9, 1.2], "r²SCAN+rVV10": [1.19, 1.86, -5.8, -2.5, -0.1], "optB88-vdW": [1.0, 1.76, -4.7, -1.6, 0.6], "RPBE": [0.97, 1.75, -4.6, -1.5, 0.7], "bonds_at_the_saddle": "H–H 0.95 Å", "log10_prefactor": 13.8}, {"step": "H2* → H2(g)", "times": "2", "rev-vdW-DF2": [0.06, 0.06, 11.5, 11.4, 11.4], "r²SCAN+rVV10": [0.06, 0.06, 11.5, 11.5, 11.4], "optB88-vdW": [0.08, 0.08, 11.3, 11.3, 11.2], "RPBE": [-0.02, 0.0, 12.3, 12.1, 12.0], "log10_prefactor": 12.0}]}]}, "competing_reactions": {"fastest_steps_of_each_reactant_and_ligand": {"Mo(PF3)6*": [{"step": "Mo(PF3)6* → Mo(PF3)6(g)", "rev-vdW-DF2": [0.51, 0.51, 12.9, 13.1, 13.1], "r²SCAN+rVV10": [0.64, 0.64, 11.6, 12.5, 13.1], "optB88-vdW": [0.73, 0.73, 10.6, 11.7, 12.5], "RPBE": [-0.34, 0.0, 13.0, 13.1, 13.1], "log10_prefactor": 17.6}, {"step": "Mo(PF3)6* → Mo(PF3)5* + PF3*", "values": "as above"}], "SiH3N(CH3)2*": [{"step": "SiH3N(CH3)2* → N(CH3)2* + SiH3*", "values": "as above"}, {"step": "SiH3N(CH3)2* → SiH2N(CH3)2* + H*", "rev-vdW-DF2": [-0.98, 0.41, 8.1, 8.7, 9.2], "r²SCAN+rVV10": [-1.13, 0.48, 7.4, 8.1, 8.6], "optB88-vdW": [-0.9, 0.47, 7.5, 8.2, 8.7], "RPBE": [-0.94, 0.45, 7.7, 8.4, 8.9], "bonds_at_the_saddle": "Si–H 1.68 Å", "log10_prefactor": 12.3}, {"step": "SiH3N(CH3)2* → SiH3N(CH3)2(g)", "rev-vdW-DF2": [1.28, 1.28, 5.3, 7.4, 8.9], "r²SCAN+rVV10": [1.38, 1.38, 4.2, 6.6, 8.2], "optB88-vdW": [1.3, 1.3, 5.0, 7.2, 8.7], "RPBE": [0.22, 0.22, 13.0, 13.1, 13.1], "log10_prefactor": 18.7}], "PF3*": [{"step": "PF3* → PF3(g)", "values": "as above"}, {"step": "PF3* → PF2* + F*", "rev-vdW-DF2": [-1.21, 0.04, 12.2, 12.2, 12.3], "r²SCAN+rVV10": [-1.17, 0.08, 11.7, 11.9, 12.0], "optB88-vdW": [-1.32, 0.05, 12.0, 12.1, 12.2], "RPBE": [-1.53, 0.04, 12.2, 12.2, 12.3], "bonds_at_the_saddle": "P–F 1.75 Å", "log10_prefactor": 12.6}]}, "the_precursor_alone": {"about": "One dose and purge of the precursor on the clean face at 400 °C, in rev-vdW-DF2's simulation.", "gases_given_off_less_taken_up_per_nm2": {}, "left_on_each_nm2": {}}, "by_thermodynamics": {"about": "Each reactant's most favourable overall reaction by itself or with the film, whatever its rate, among the calculated solids and this network's gases, by rev-vdW-DF2's free energy at 300 °C.", "Mo(PF3)6": {"reaction": "9/4 MoSi2(s) + Mo(PF3)6(g) → 11/4 MoP2(s) + 1/2 MoP(s) + 9/2 SiF4(g)", "electronic energy, and free energy at 200, 300 and 400 °C with each gas at 1 bar, in eV": {"rev-vdW-DF2": [-14.17, -16.69, -17.16, -17.63], "r²SCAN+rVV10": [-14.27, -16.79, -17.26, -17.73], "optB88-vdW": [-14.75, -17.27, -17.74, -18.21], "RPBE": [-13.53, -16.05, -16.52, -16.99]}, "agreement": "The functionals agree on the sign at 300 °C, where they differ by up to 1.22 eV, or 7% of its mean size."}, "SiH3N(CH3)2": {"reaction": "SiH3N(CH3)2(g) → 1/4 Si3N4(s) + 1/4 SiC(s) + H2(g) + 7/4 CH4(g)", "electronic energy, and free energy at 200, 300 and 400 °C with each gas at 1 bar, in eV": {"rev-vdW-DF2": [-2.97, -3.84, -4.0, -4.16], "r²SCAN+rVV10": [-3.24, -4.11, -4.27, -4.43], "optB88-vdW": [-3.0, -3.87, -4.04, -4.19], "RPBE": [-2.63, -3.5, -3.66, -3.82]}, "agreement": "The functionals agree on the sign at 300 °C, where they differ by up to 0.61 eV, or 15% of its mean size."}}, "decomposition_in_the_gas": {"method": "Single points in Gaussian bases in our DFT code, on PBE0-D3(BJ) structures, for the single steps that a search with the learned potential OrbMol-v2 found likeliest. Saddles have transition-state theory's rates, and bonds that break without one a ceiling, from rejoining at every collision. The rates are for 10 Pa of the vapour in 100 Pa of N2, and are forward ones alone, so less is lost where the products rejoin. Surfaces, chains and routes of several steps aren't counted, and can be far faster. Against 5 measured rates of silanes' and aluminium alkyls' eliminations at high pressure, the rates were off by a mean factor of 18.1 in ωB97M-V, 19.8 in PBE0-D3(BJ) and 86.0 in r²SCAN-D4. As free-energy barriers, in ωB97M-V, 8 differences between them of over 0.2 eV (0.68 on average) were 29% off, and 100% had the right sign. So ωB97M-V missed our pass mark (tenfold, with differences under 50% off and 85% right in sign). No transition metal's rate was checked, nor the slowing at low pressure. These rates aren't in the simulation.", "Mo(PF3)6": {"fastest_at_400_°C": "Mo(PF3)6 → Mo(PF3)5 + PF3", "log10 of a ceiling on the calculated channels' forward rate per second at 200, 300 and 400 °C": {"ωB97M-V": [0.9, 4.5, 6.5], "PBE0-D3(BJ)": [0.1, 3.7, 6.2], "r²SCAN-D4": [0.7, 4.3, 6.5], "ωB97M(2)": [-0.1, 3.6, 6.1]}}, "SiH3N(CH3)2": {"fastest_at_400_°C": "SiH3N(CH3)2 → SiHN(CH3)2 + H2", "log10 of the calculated channels' forward rate per second at 200, 300 and 400 °C": {"ωB97M-V": [-14.8, -9.8, -6.3], "PBE0-D3(BJ)": [-13.4, -8.7, -5.3], "r²SCAN-D4": [-12.9, -8.3, -4.9], "ωB97M(2)": [-15.8, -10.6, -7.0], "CCSD(T)": [-15.0, -10.0, -6.5]}}}}, "simulated_growth": {"about": "Simulated every 25 °C. Growth is the metal's atoms a nm² in the last cycle, and counts from 0.15. It's unlimited, as in chemical vapour deposition, if it's over 30 or if a dose of the precursor by itself still deposits over a quarter as much after 200 to 1,900 s of it, on the shared steps, which lack any traps or routes that this cycle's add. That deposit may then still be changing, by tenfold or more. What one reactant deposits otherwise is named at about that share, and etching is a net loss of the metal. Such rates assume an endless supply of gas. Self-limited growth needn't be saturated, since the cycle may clear the residues that stop a reactant by itself. A window is where growth is self-limited, the metal's share of the deposit is within 9 at.% of the film's, the precursor doesn't go on depositing with its residues, and no foreign solid is named. One is named only if it's favoured at the end of every dose (in unlimited growth, of the precursor's), among the elements and the incomplete set of compounds, nearly all binary, that were calculated. The face also has to hold over one atom a nm² of each of its foreign elements, even if only in whole ligands, so a solid may be favoured within a window too. Of several, the one that gains most for each of its atoms is named, though another may be more stable. All four functionals put every checked deposition from a halide, a carbonyl or RuO4 too far uphill, by about half of its enthalpy's mean size, so a lack of growth, or etching, may be false even where they agree.", "doubt": "Near or below the simulated amounts of CHC* and Si*, DFT's layers rebuild the face or react, so their saturation is unsure, and a real face may go on reacting.", "rev-vdW-DF2": {"outcomes": {"50 to 350 °C": "no growth of MoSi2", "375 to 475 °C": "no growth of MoSi2, with solid SiC favoured", "500 to 650 °C": "no growth of MoSi2"}, "°C": [100, 150, 200, 250, 300, 350, 400], "Mo in a cycle": [0, 0, 0, 0, 0, 0, 0], "Si in a cycle": [0, 0, 0, 0, 0, 0, 0], "Mo from the precursor alone": [0, 0, 0, 0, 0, 0, 0], "at_400_°C_where_the_cycles_give_no_growth": {"left_on_each_nm2": {"Si*": 17, "CHC*": 0.75, "CH*": 0.36}}}, "r²SCAN+rVV10": {"outcomes": {"50 to 425 °C": "no growth of MoSi2", "450 to 550 °C": "no growth of MoSi2, with solid SiC favoured", "575 to 650 °C": "no growth of MoSi2"}, "°C": [100, 150, 200, 250, 300, 350, 400], "Mo in a cycle": [0, 0, 0, 0, 0, 0, 0], "Si in a cycle": [0, 0, 0, 0, 0, 0, 0], "Mo from the precursor alone": [0, 0, 0, 0, 0, 0, 0], "at_400_°C_where_the_cycles_give_no_growth": {"left_on_each_nm2": {"Si*": 17, "CH*": 0.25}, "most_limiting_step": "Mo(PF3)6* → Mo(PF3)5* + PF3*, in the dose and purge of Mo(PF3)6. Its barrier on the bare face is 1.48 eV. Made ten times faster both ways, it raises the growth a few cycles later from 6e-07 to 5.9e-06, the most of 29 tried that pile up no residue. Over the last 20 of 200 more cycles the mean growth is 5.9e-06 with that haste, and 5.9e-07 without."}}, "optB88-vdW": {"outcomes": {"50 to 75 °C": "no growth of MoSi2", "100 to 150 °C": "no growth of MoSi2, with solid Si3N4 favoured", "175 to 350 °C": "no growth of MoSi2", "375 to 450 °C": "no growth of MoSi2, with solid SiC favoured", "475 to 650 °C": "no growth of MoSi2"}, "°C": [100, 150, 200, 250, 300, 350, 400], "Mo in a cycle": [0, 0, 0, 0, 0, 0, 0], "Si in a cycle": [0, 0, 0, 0, 0, 0, 0], "Mo from the precursor alone": [0, 0, 0, 0, 0, 0, 0], "at_400_°C_where_the_cycles_give_no_growth": {"left_on_each_nm2": {"Si*": 17, "CH*": 0.51, "CHC*": 0.46}, "most_limiting_step": "Mo(PF3)6* → Mo(PF3)5* + PF3*, in the dose and purge of Mo(PF3)6. Its barrier on the bare face is 1.25 eV. Made ten times faster both ways, it raises the growth a few cycles later from 4.8e-06 to 4.8e-05, the most of 30 tried that pile up no residue. Over the last 20 of 200 more cycles the mean growth is 6.8e-05 with that haste, and 8.2e-06 without."}}, "RPBE": {"outcomes": {"50 to 650 °C": "no growth of MoSi2"}, "°C": [100, 150, 200, 250, 300, 350, 400], "Mo in a cycle": [0, 0, 0, 0, 0, 0, 0], "Si in a cycle": [0, 0, 0, 0, 0, 0, 0], "Mo from the precursor alone": [0, 0, 0, 0, 0, 0, 0], "at_400_°C_where_the_cycles_give_no_growth": {"left_on_each_nm2": {"Si*": 5.9}}}, "rev-vdW-DF2, if every adsorbate crowds every other": {"50 to 650 °C": "no growth of MoSi2"}}, "one_simulated_cycle": {"about": "Cycle 100 of rev-vdW-DF2's simulation at 400 °C, on each nm². Only the largest amounts are given.", "doses": [{"dose": "Mo(PF3)6", "gases_given_off_less_taken_up": {}, "left_after_its_purge": {"Si*": 17, "CHC*": 0.75, "CH*": 0.36}, "change_in_solids": {}}, {"dose": "SiH3N(CH3)2", "gases_given_off_less_taken_up": {}, "left_after_its_purge": {"Si*": 17, "CHC*": 0.75, "CH*": 0.36}, "change_in_solids": {}}]}, "simulated_window_up_to_400_°C": {"rev-vdW-DF2": "none", "r²SCAN+rVV10": "none", "optB88-vdW": "none", "RPBE": "none", "agreement": "No functional has one.", "rev-vdW-DF2, if every adsorbate crowds every other": "none"}}